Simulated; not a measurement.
{"formula": "TaNb14Sn", "space_group": "P4/mmm", "property": "optical response and colour of a metal", "method": {"name": "r²SCAN", "program": "dft", "known_error": "In our tests on 21 metals, its reflectance near 633 nm missed the measured one by 4 percentage points in the median, but by 19 to 28 in copper, TiN and AuAl₂, and in an earlier test by 38 in VN."}, "notes": ["The spectrum is that of independent particles, without local fields or spin–orbit coupling. The free electrons' damping isn't calculated, but taken as 0.1 eV. The transitions between bands are smeared by 0.1 eV, and their lifetimes, which would smooth peaks and dips, are left out.", "A reflectance is a flat surface's at normal incidence, and the colour is that of its mirror reflection in daylight. They and ε are means over polarisations. The film is free-standing and has that mean ε, and the sunlight is AM1.5G. The sphere is far smaller than the wavelength, and a value for a range is a mean over photon energy.", "The lowest plasmon is taken as the first energy at which ε₁ rises through zero with an ε₂ under 2, or under 5 if that zero is sharp. The strongest peak of energy loss can lie far higher. Over 8 eV ε₁ often grazes zero, so the plasmon can be many eV wide, and another zero could have counted. Its energy hasn't been tested against measurement."], "values": {"unscreened_plasma_energy_of_free_electrons_eV": 5.31, "polarisation_of_plasmon_and_onset": "none, as they are those of the mean ε", "lowest_plasmon_eV": 20.68, "interband_onset_eV": null, "reflectance_percent": {"450 nm": 53, "550 nm": 54, "633 nm": 64, "650 nm": 65}, "permittivity_at_633_nm": {"ε1": -9.3, "ε2": 20}, "interband_ε2": {"0.5 eV": 104, "0.75 eV": 70, "1 eV": 53, "1.25 eV": 38, "1.5 eV": 29, "2 eV": 19, "3 eV": 19, "5 eV": 17}, "plasmonic_quality_−ε1/ε2_at_633_nm": 0.46, "colour_CIELAB": {"L*": 80, "a*": 6, "b*": 3, "C*": 7}, "sunlight_absorbed_by_an_opaque_piece_percent": 33, "daylight_through_a_10_nm_film_percent": 24, "width_of_hyperbolic_range_eV": 0.0, "absorption_of_a_small_sphere_in_water_um2_per_um3": {"400 to 700 nm": 13, "700 to 1350 nm": 3.5}, "mean_interband_ε2_from_800_to_2500_nm": 54}, "structure": {"cell": {"a": 6.633, "c": 6.644}, "sites": [["Ta", "1a", 0, 0, 0], ["Nb", "1b", 0, 0, 0.5], ["Nb", "1d", 0.5, 0.5, 0.5], ["Nb", "2e", 0, 0.5, 0.5], ["Nb", "2f", 0, 0.5, 0], ["Nb", "8r", 0.2448, 0.2448, 0.2561], ["Sn", "1c", 0.5, 0.5, 0]], "relaxed_in": "r²SCAN", "starting_structure": "a calculated one from the Alexandria database"}, "ground_state": {"method": "r²SCAN", "program": "dft", "energy_above_hull_meV_per_atom": 35, "magnetic_order": "none"}, "notes_on_the_results": {"notes": ["The mean ε₁ first rises through zero at 2.44 eV, but with an ε₂ of 18 that is too damped to count as a plasmon. The lowest zero that is sharp, or has little loss, is the plasmon at 20.68 eV.", "Up to 8 eV, the mean ε₂ of the transitions between bands has a local peak of 21 at 4.6 eV. It is already over 1 at 0.3 eV, the lowest energy that is looked at, so no onset is given. A clear window, in which it stays under 1 just above the plasmon, is looked for only where the plasmon lies under 5 eV.", "The absorption of a small sphere of it in water has no strong, clear peak between 0.5 and 5 eV, but rises to 30 μm² per μm³ by 5 eV. The sphere's plasmon needs ε₁ near −3.5 and a small ε₂.", "From 3.45 eV to 3.63 eV, ε₁ is negative for one polarisation and positive for another, and that is the widest of several such stretches. But to count as hyperbolic it has to be larger in size than ε₂ in both, and no such range is 0.05 eV wide. Within that stretch it comes nearest at 3.55 eV, where ε is −0.21 + 16i across c and 0.21 + 16i along c."]}, "run_times": {"this_property": ["r²SCAN single point with independent-particle optics (16 atoms, 200 k-points, 100-point k-mesh for the optics, 271 bands, k·p interpolation between the k-points): 1.9 min on 4 vCPUs (AMD EPYC)."]}}